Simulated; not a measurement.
{"formula": "Ba2BiSbO6", "space_group": "C2/m", "property": "point defect", "of": {"defect": "N on O's site", "site": ["O", "8j", 0.0294, 0.2666, 0.2999]}, "method": {"name": "HSE06 supercell at one k-point, with the atoms held where r²SCAN left them after a search in PBEsol, and corrected for its size", "program": "VASP 6.6.1, with our DFT code for the band gap and the permittivities, and pydefect 0.10.1 for the correction", "known_error": "Only two deep acceptors' levels were checked, which were 0.06 and 0.13 eV deeper than measured; it binds localised holes less deeply than our study in r²SCAN, by up to 2 eV in the widest gaps."}, "notes": ["Charges from +1 to −1 were calculated, in a supercell of 60 atoms whose images lie 10.5 Å apart. There, at one mean-value k-point, away from Γ, VASP relaxed eleven defect structures with PBEsol, and then, with r²SCAN, the best at each charge that the defect held. A relaxation stops, often at its first step in the second functional, once it is predicted to gain under 4 meV more in the first or 8 meV in the second, and that gain is counted. One that runs out of steps may have up to 50 meV left. The size correction (after Kumagai and Oba) uses a static permittivity of 28 to 32 by axis. Of two sites it is on the one that is lowest at a charge of −1, by 0.03 eV in PBEsol. Its other charges were started only there, and on another site its levels may differ.", "Only the nearest neighbours are listed, so longer bonds may be left out.", "In such a compound of Bi, HSE06's gap may be too wide as well as too narrow, and the levels' depths err with it.", "The remaining notes are on the crystal's structure and ground state.", "With spin–orbit coupling a gap in r²SCAN is usually too narrow, so it needn't be nearer the real one than the gap without."], "caution": "Some of these results are doubtful; see the notes after them.", "values": {"host_band_gap_eV": 2.81, "stable_charges": [1, 0, -1], "transition_levels": [{"charges": "+1/0", "above_valence_band_eV": 0.21, "below_conduction_band_eV": 2.6}, {"charges": "0/-1", "above_valence_band_eV": 0.57, "below_conduction_band_eV": 2.24}]}, "structure": {"cell": {"a": 10.465, "b": 6.041, "c": 6.094, "beta": 125.32}, "sites": [["Ba", "4i", 0.2489, 0, 0.7459], ["Bi", "2a", 0, 0, 0], ["Sb", "2d", 0, 0.5, 0.5], ["O", "4i", 0.2692, 0, 0.2141], ["O", "8j", 0.0294, 0.2666, 0.2999]], "relaxed_in": "r²SCAN", "starting_structure": "a measured one from the Crystallography Open Database"}, "ground_state": {"method": "r²SCAN", "program": "our DFT code", "energy_above_hull_meV_per_atom": 0, "magnetic_order": "none"}, "notes_on_the_results": {"notes": ["VASP then ran HSE06 on four of the defect's structures and on the perfect cell, with the atoms held. Those are the states that were stable in r²SCAN or might become so, and the hybrid hasn't tested any other charge. The valence-band top is the perfect cell's highest level, moved by r²SCAN's step from its k-point to the true top, and the gap of 2.8 eV is HSE06's by our DFT code. These values leave out spin–orbit coupling, which narrows the ground state's gap by 0.26 eV.", "As the Fermi level rises through the gap, the defect's charge goes from +1 to 0, then −1. (+1/0) lies 0.21 eV above the valence-band top and 2.60 eV below the conduction-band bottom. (0/−1) lies 0.57 eV above the valence-band top and 2.24 eV below the conduction-band bottom.", "Counting from the valence-band top, the study from r²SCAN's energies, in the same gap, has (+1/0) unsettled at 0.04 eV; (0/−1) at 0.69 eV. That study's energy at a charge of 0 isn't plain r²SCAN's, whose self-interaction tends to spread a carrier. The trapped hole's energy is taken from its orbital, as calculated in the same structure without that carrier.", "At a charge of −1, it has 1 Sb at 2.00 Å, 1 Bi at 2.16 Å and 2 Ba at 2.87 to 2.92 Å, where O had 1 Sb at 2.00 Å, 1 Bi at 2.32 Å and 2 Ba at 2.84 to 2.86 Å. At a charge of 0, with one unpaired electron and 73% of the atoms' spin on one N, it has 1 Sb at 2.04 Å, 1 Bi at 2.29 Å and 2 Ba at 2.86 to 2.91 Å, where O had 1 Sb at 2.00 Å, 1 Bi at 2.32 Å and 2 Ba at 2.84 to 2.86 Å. At a charge of +1, it has 1 O at 1.70 Å, 1 Sb at 2.04 Å, 1 Bi at 2.46 Å and 2 Ba at 2.76 to 2.79 Å, where O had 1 Sb at 2.00 Å, 1 Bi at 2.32 Å and 2 Ba at 2.84 to 2.86 Å, and lies 0.4 Å off the site, and one O atom has moved 0.9 Å towards the defect's site.", "With self-interaction taken out, the study in r²SCAN traps a hole 0.69 eV from the valence-band top, at a charge of 0. Methods can differ by half an eV or more on such a carrier, even on one structure.", "The remaining notes are on the crystal's structure and ground state.", "Without spin–orbit coupling, a wide gap in r²SCAN of an oxide of Bi is typically within about 10% of the measured edge of absorption."]}, "run_times": {"this_property": ["Our DFT code, r²SCAN single point (10 atoms, 4×4×4 k-mesh): 8 s on 4 vCPUs (AMD EPYC).", "Our DFT code, HSE06 single point with band energies (10 atoms, 4×4×4 k-mesh, bands at 3 k-points): 40 s on 16 vCPUs (AMD EPYC).", "Our DFT code, r²SCAN single point with band energies (10 atoms, 5×5×5 k-mesh, bands at 4 k-points): 10 s on 4 vCPUs (AMD EPYC).", "Our DFT code, r²SCAN DFPT Γ-point phonons, permittivity and Born charges with their ground state (10 atoms, 4×4×4 k-mesh, further k-points of its own for the field's response): 22 s on 16 vCPUs (AMD EPYC).", "pydefect, finite-size charge corrections, 21 runs: 2 to 4 s each on 4 vCPUs, summing to 52 s.", "Its runs, timed or not, include those on the perfect crystal, and the semilocal search for the defect's structures."]}}